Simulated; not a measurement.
{"formula": "MnSiO3", "space_group": "P2_1/c", "property": "effective masses", "method": {"name": "r²SCAN+U without spin–orbit coupling or phonons, as the bare bands' conductivity masses, averaged over each edge's carriers at 300 K", "program": "The DFT code and BoltzTraP2 26.3.1"}, "notes": ["A carrier's mass is the harmonic mean over directions.", "The distance to the next band is the least at one k-point, among the states within 0.1 eV of the edge.", "The moments are held in their order, which a real crystal may have lost at 300 K. Another order, even of nearly the same energy, can halve or double a heavy mass.", "These masses can depend strongly on the U, and with the same U two codes differed by a quarter in one of our tests. Real carriers in such a crystal may hop as small polarons, which are left out.", "Coordinates of k are in the reciprocal axes of the conventional cell.", "The remaining notes are on the crystal's structure and ground state.", "The measured crystal that matches it was made under high pressure, and may be only metastable at normal pressure.", "In our tests on oxides of divalent Mn or Ni, the gap in r²SCAN with a U was mostly too narrow, by up to 1.8 eV.", "r²SCAN+U can choose the wrong magnetic order, or give one to a crystal that really has none."], "caution": "Some of these results are doubtful; see the notes after them.", "structure": {"cell": {"a": 9.616, "b": 9.234, "c": 5.318, "beta": 102.89}, "sites": [["Mn", "4e", 0.2481, 0.0122, 0.4797], ["Mn", "4e", 0.249, 0.649, 0.4836], ["Si", "4e", 0.0505, 0.1653, 0.8004], ["Si", "4e", 0.4552, 0.1628, 0.2414], ["O", "4e", 0.1013, 0.213, 0.1081], ["O", "4e", 0.1225, 0.6593, 0.77], ["O", "4e", 0.1297, 0.0182, 0.7548], ["O", "4e", 0.3722, 0.6615, 0.1945], ["O", "4e", 0.3801, 0.0071, 0.2187], ["O", "4e", 0.3968, 0.2404, 0.4792]], "relaxed_in": "r²SCAN+U (U = 1.7 eV on Mn)", "starting_structure": "a measured one from the Crystallography Open Database"}, "values": {"electron_mass_mₑ": 0.46, "electron_masses_by_direction_mₑ": {"at 20° from c": 0.44, "along b": 0.46, "at 20° from the normal to the bc plane": 0.48}, "electron_density_of_states_mass_mₑ": 0.45, "effective_density_of_conduction_states_at_300_K_per_cm3": 7.7e+18, "conduction_bottom_at": "Γ", "distance_to_the_next_conduction_band_of_its_spin_eV": 1.17, "hole_mass_mₑ": 23, "hole_masses_by_direction_mₑ": {"along b": 17, "at 3° from c": 24, "at 3° from the normal to the bc plane": 34}, "hole_density_of_states_mass_mₑ": 14, "effective_density_of_valence_states_at_300_K_per_cm3": 1.3e+21, "valence_top_at": "near k = (0.21, 0, −0.41)", "distance_to_the_next_valence_band_of_its_spin_eV": 0.0}, "ground_state": {"method": "r²SCAN+U", "program": "dft", "energy_above_hull_meV_per_atom": 0, "magnetic_order": "antiferromagnetic"}, "notes_on_the_results": {"on_the_method": {"known_error": "We have no test on magnets or on bands as narrow as its holes', whose masses depend strongly on the functional and the U, and whose real carriers often hop as small polarons."}}, "run_times": {"this_property": ["r²SCAN+U single point with band energies, 6 runs (40 atoms, 84 k-points, spin-polarised): from 52 s (bands at 1 k-point) to 4.9 min (bands at 320 k-points) on 16 vCPUs (AMD EPYC), summing to 18 min.", "BoltzTraP2, band interpolation and Boltzmann transport (40 atoms, 14 bands, 365 irreducible k-points): 5 s on 4 vCPUs (Intel Xeon).", "Together these used 4.9 vCPU-hours."]}}